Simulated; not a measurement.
{"formula": "NdTaO4", "space_group": "C2/c", "property": "electronic permittivity and Born charges", "method": {"name": "HSE06 perturbation theory, with the ions held, on the structure from r²SCAN", "program": "our DFT code", "known_error": "In our tests of HSE06 on 19 crystals without moments, the electronic permittivity was typically 2% from the measured one, and at worst 35% too low, but no tested crystal had 4f in the core."}, "notes": ["The indices and the reflectance, at normal incidence, hold well below the gap and above the vibrations, and the polarisability is by Clausius and Mossotti's relation. A single permittivity is a mean over directions, and the single index and the reflectance follow from the mean electronic permittivity. The principal indices are listed lowest first, and the birefringence is their spread.", "Tensors have x along a and y in the plane of a and b, and a Born tensor is that of the atom at its site's listed position, with a row for each direction of the field. An element's sites are numbered in the structure's order.", "The structure's stability wasn't tested in HSE06.", "The values leave out spin–orbit coupling.", "The remaining notes are on the crystal's structure and ground state.", "Nd is calculated as trivalent, with its 4f electrons held in the core, so their moment and levels are left out. Its PAW file is pslibrary's, regenerated with an added f projector that was set by agreement with VASP.", "The gap in r²SCAN is usually too narrow, but the 4f levels that are left out, above all Pr's and Tb's, can really lie inside a wide gap, and make the real one narrower still.", "The ground state's values with spin–orbit coupling are our DFT code's without it, plus the changes that VASP finds in r²SCAN, since our DFT code can't add it with our PAW files that hold 4f electrons in the core."], "structure": {"cell": {"a": 7.175, "b": 11.302, "c": 5.135, "beta": 130.03}, "sites": [["Nd", "4e", 0, 0.1316, 0.25], ["Ta", "4e", 0, 0.5995, 0.25], ["O", "8f", 0.15, 0.294, 0.6602], ["O", "8f", 0.2356, 0.4684, 0.1993]], "relaxed_in": "r²SCAN", "starting_structure": "a measured one from the Crystallography Open Database"}, "values": {"electronic_permittivity": 4.06, "refractive_index": 2.02, "principal_refractive_indices": [1.983, 1.984, 2.077], "birefringence": 0.094, "reflectance_below_the_gap": 0.113, "electronic_polarisability_Å3_per_formula_unit": 9.61, "electronic_permittivity_tensor": [[4.21, 0, -0.17], [0, 3.94, 0], [-0.17, 0, 4.04]], "born_charges_e": [{"site": "Nd", "mean": 4.27, "tensor": [[4.53, 0, 0.11], [0, 3.99, 0], [0.44, 0, 4.28]]}, {"site": "Ta", "mean": 5.47, "tensor": [[5.74, 0, -0.83], [0, 5.28, 0], [-1.21, 0, 5.38]]}, {"site": "O1", "mean": -2.43, "tensor": [[-3.24, 1.0, 0.36], [0.93, -2.56, -0.59], [0.4, -0.56, -1.5]]}, {"site": "O2", "mean": -2.44, "tensor": [[-1.9, 0.14, 0], [0.1, -2.08, -0.52], [-0.01, -0.6, -3.33]]}]}, "measured": ["The measured electronic permittivity is 4.57, at room temperature, by infrared reflectivity, on a polycrystal (Dias et al., Journal of Alloys and Compounds, 2017)."], "ground_state": {"method": "r²SCAN", "program": "our DFT code", "energy_above_hull_meV_per_atom": 0, "magnetic_order_without_4f_moments": "none"}, "notes_on_the_results": {"notes": ["The field's first k-mesh was too coarse, so HSE06's response is from a finer one."]}, "run_times": {"this_property": ["Our DFT code, HSE06 single point (12 atoms, 16 k-points): 23 s on 16 vCPUs (AMD EPYC).", "Our DFT code, HSE06 DFPT permittivity and Born charges with their ground state, 2 runs (12 atoms): 4.9 min (16 k-points) and 9.7 min (60 k-points) on 16 vCPUs (AMD EPYC).", "Together these used 4.0 vCPU-hours."]}}